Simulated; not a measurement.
{"formula": "LiErF4", "space_group": "I4_1/a", "property": "refractive index and optical absorption", "method": {"name": "r²SCAN by independent particles, moved to HSE06's gap, without excitons, local fields, phonons or spin–orbit coupling", "program": "our DFT code", "known_error": "We have no test with 4f electrons held in the core, and in our tests on 54 other crystals with direct gaps over 1.2 eV, it missed the refractive index measured below the gap by 3% on average."}, "notes": ["The 4f electrons of Er are held in the core, so every transition from or to them is missing, and the real crystal can absorb light below these onsets.", "The onsets rest on HSE06's gap, which is too narrow in such halides, and leave out excitons, which lower a real edge and so take back part of that error. In our tests on five, that gap lay from 1.5 eV under the measured edge of absorption to 0.3 above it.", "The remaining notes are on the crystal's structure and ground state.", "Er is calculated as trivalent, with its 4f electrons held in the core, so their moment and levels are left out. Its PAW file is pslibrary's, regenerated with an added f projector that was set by agreement with VASP.", "The gap in r²SCAN is usually too narrow, but the 4f levels that are left out, above all Pr's and Tb's, can really lie inside a wide gap, and make the real one narrower still."], "caution": "The crystal's structure or ground state is in some doubt; see the notes after the results.", "structure": {"origin_choice": 2, "cell": {"a": 5.119, "c": 10.558}, "sites": [["Li", "4a", 0, 0.25, 0.125], ["Er", "4b", 0, 0.25, 0.625], ["F", "16f", 0.1657, 0.0324, 0.7939]], "relaxed_in": "r²SCAN", "starting_structure": "a calculated one, made by putting other elements into a structure from the Materials Project or the Crystallography Open Database and relaxing it with the learned potential PET-OMat"}, "values": {"refractive_index_at_long_wavelengths": 1.48, "electronic_permittivity": 2.19, "refractive_index_at_589_nm": 1.49, "refractive_index_at_589_nm_by_polarisation": {"across c": 1.48, "along c": 1.49}, "birefringence_at_long_wavelengths": 0.011, "birefringence_at_589_nm": 0.011, "abbe_number": 110, "onset_of_direct_absorption_at_1_per_μm_eV": 10.33, "onset_above_band_gap_eV": 0.04, "onset_of_direct_absorption_at_10_per_μm_eV": 10.9, "direct_absorption_at_589_nm_per_μm": 0, "efficiency_of_an_ideal_solar_cell_0.5_μm_thick_by_direct_absorption_percent": 0.0}, "measured": ["Measured: refractive index 1.497 (single crystal, at 589 nm, along c).", "Measured: refractive index 1.464 (scheelite, in the basal plane)."], "ground_state": {"method": "r²SCAN", "program": "our DFT code", "energy_above_hull_meV_per_atom": 0, "magnetic_order_without_4f_moments": "none"}, "notes_on_the_results": {"notes": ["Every transition is moved up by 1.39 eV, which makes the least direct gap 10.30 eV, as in HSE06. That is also its band gap.", "The transition across r²SCAN's least direct gap, at Γ, is allowed: its Kane energy 2|p|²/m is 2.92 eV, as a mean over polarisations (0.00 across c and 8.8 along c). Another strong transition lies only 0.06 eV higher, and isn't counted.", "The polarisations' onsets lie close together: their spread, from where one reaches 1 per μm to where all do, is 0.06 eV.", "Up to 17 eV, the mean ε₂, smoothed by 0.1 eV, has a peak of 3.8 at 14.2 eV.", "The remaining notes are on the crystal's structure and ground state.", "Only estimates put some other structures of this formula higher, so one may still be lower. They rest partly on a stored DFT result in VASP's r²SCAN, shifted by a fit to the scale of our DFT code's r²SCAN, and partly on a structure that a learned potential relaxed, and DFT didn't."]}, "run_times": {"this_property": ["Our DFT code, HSE06 single point (12 atoms, 4×4×4 k-mesh): 9 s on 16 vCPUs (AMD EPYC).", "Our DFT code, r²SCAN single point with independent-particle optics (12 atoms, 128 k-points, 93 bands, k·p interpolation between the k-points): 38 s on 4 vCPUs (Intel Xeon).", "Our DFT code, r²SCAN single point with independent-particle optics (12 atoms, 128 k-points, 1 k-point for the optics, 39 empty bands): 13 s on 4 vCPUs (Intel Xeon).", "Together these used 5.8 vCPU-minutes."]}}